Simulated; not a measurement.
{"formula": "Ba3Au2Sn3", "space_group": "Cmcm", "property": "plasma frequency and Fermi velocity", "method": {"name": "r²SCAN", "program": "The DFT code and BoltzTraP2 26.3.1", "known_error": "In our tests on 28 metals, its plasma frequencies missed the measured ones by 13% in the median and were mostly too high, most of all in the magnets Fe and FeSn, at 1.7 and 2.6 times the measured."}, "notes": ["BoltzTraP2 interpolated the bands from 524 irreducible k-points. The sums over the Fermi surface are at 300 K, without spin–orbit coupling. The plasma frequency is Drude's, unscreened. All electrons are taken to have one mean free path λ, which isn't calculated. Correlations that make electrons heavier are left out."], "structure": {"cell": {"a": 4.731, "b": 12.77, "c": 17.853}, "sites": [["Ba", "4c", 0, 0.0691, 0.25], ["Ba", "8f", 0, 0.3546, 0.0964], ["Au", "8f", 0, 0.3529, 0.623], ["Sn", "4c", 0, 0.7802, 0.25], ["Sn", "8f", 0, 0.0829, 0.0523]], "relaxed_in": "r²SCAN", "starting_structure": "a calculated one from the Alexandria database"}, "values": {"plasma_frequency_eV": 2.05, "rms_fermi_velocity_1e5_m_per_s": 2.69, "resistivity_times_mean_free_path_1e-16_ohm_m2": 36.3, "lowest_plasma_frequency_eV": 1.37, "highest_plasma_frequency_eV": 2.79, "resistivity_times_mean_free_path_along_best_axis_1e-16_ohm_m2": 22.5, "resistivity_times_mean_free_path_along_worst_axis_1e-16_ohm_m2": 63.3}, "ground_state": {"method": "r²SCAN", "program": "dft", "energy_above_hull_meV_per_atom": 43, "magnetic_order": "none"}, "notes_on_the_results": {"notes": ["The plasma frequency is 2.79 eV along a, 1.70 along b and 1.37 along c, with a root mean square of 2.05. On their own k-mesh, these sums have 0.75 states per eV and atom at the Fermi level.", "The resistivity times λ is 22.5 × 10⁻¹⁶ Ω m² along a, 44.3 along b and 63.3 along c, with a harmonic mean of 36.3."]}, "run_times": {"this_property": ["r²SCAN single point with band energies, 7 runs (16 atoms, 96 k-points): from 20 s (bands at 96 k-points) to 71 s (bands at 320 k-points) on 16 vCPUs, summing to 5.2 min.", "BoltzTraP2, band interpolation and Boltzmann transport, 4 runs (16 atoms): from 3 s (9 bands, 40 irreducible k-points) to 5 s (10 bands, 524 irreducible k-points) on 4 vCPUs (AMD EPYC), summing to 15 s.", "Together these used 85 vCPU-minutes."]}}